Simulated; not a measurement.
{"formula": "Rb2AgCdF6", "space_group": "I4/mmm", "property": "band gap", "method": {"name": "HSE06, without phonons or spin–orbit coupling", "program": "dft", "known_error": "We have no test on such magnets, and in our tests on 44 magnetic insulators of 3d metals HSE06 missed the measured gap by 0.7 eV on average."}, "notes": ["Whether the gap is direct is judged in the zone of the magnetic cell, which is twice as large as the crystal's primitive cell and folds its bands.", "The remaining notes are on the crystal's structure and ground state.", "r²SCAN can choose the wrong magnetic order, or give one to a crystal that really has none."], "structure": {"cell": {"a": 6.117, "c": 9.185}, "sites": [["Rb", "4d", 0, 0.5, 0.25], ["Ag", "2a", 0, 0, 0], ["Cd", "2b", 0, 0, 0.5], ["F", "4e", 0, 0, 0.2659], ["F", "8h", 0.2432, 0.2432, 0]], "relaxed_in": "r²SCAN", "starting_structure": "a calculated one from the Alexandria database"}, "values": {"band_gap_eV": 2.27, "gap_type": "indirect", "least_direct_gap_eV": 2.46, "sizes_of_the_largest_moments_within_atomic_spheres_μB": {"Ag": 0.62}}, "ground_state": {"method": "r²SCAN", "program": "dft", "energy_above_hull_meV_per_atom": 26, "band_gap_eV": 0.6, "magnetic_order": "antiferromagnetic"}, "run_times": {"this_property": ["HSE06 single point with band energies (20 atoms, 32 k-points, bands at 2 k-points, spin-polarised): 37 s on 16 vCPUs (Intel Xeon)."]}}